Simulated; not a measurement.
{"title": "Selective deposition: a molecule's loss from a full layer of hexyne [3-hexyne] on amorphous WO₃ with 4.1 OH per nm² (a model of tungsten's native oxide), by H₂O [water]", "notation": "A star marks what is bound to the surface. Where an atom or a bond is called the face's, it may be the layer's.", "scope": "Only a few sorts of loss were searched, and “the by-product” is whatever leaves the layer. No other isomer of what leaves was searched.", "series": [{"series": "Selective deposition: a molecule's loss from a layer of hexyne [3-hexyne] on each surface, by H₂O [water]", "what_changes": "the surface"}, {"series": "Selective deposition: a molecule's loss from a layer of each inhibitor on amorphous WO₃ with 4.1 OH per nm² (a model of tungsten's native oxide), by H₂O [water]", "what_changes": "the inhibitor"}, {"series": "Selective deposition: a molecule's loss from a layer of hexyne [3-hexyne] on amorphous WO₃ with 4.1 OH per nm² (a model of tungsten's native oxide), by each co-reactant", "what_changes": "the co-reactant"}], "method": {"slab": "The slab is a free film of fixed area, which a learned potential quenched from the melt, gave three split water molecules on top, and annealed. r²SCAN+rVV10 then relaxed it, and found no lower form in three anneals of 2 ps from 700 K. Its lower part is held, and its back is bare. It carries a layer of C₆H₁₁ from hexyne, held by C–O bonds, in place of some of the face's H (hexyne + H* → C₆H₁₁*), with 4 in the cell, or 2.7 per nm². Learned potentials proposed that packing, and it's full by our own criterion. For each sort of loss up to three molecules were tried, from the half that the potential finds better held (or the nearest pairs, for a disulfide), and the easiest is given. A weaker one may go sooner, and the last ones later. For this record DFT relaxed all but the 41 held atoms of the slab's 169 (W₂₄C₂₄H₄₆O₇₅), in a periodic cell of 13.00 by 13.00 Å at 120° (1.46 nm²) that is 32.5 Å high.", "dft": "Plane-wave PAW DFT, with a cutoff of 540 eV (around which the plane waves fade out), the Γ point alone, Gaussian smearing of 0.01 eV and a dipole correction. Each gas is one molecule in a box, at the same cutoff. Structures were converged on r²SCAN+rVV10's own forces, to 0.03 eV/Å unless a doubt says otherwise, by our optimiser, in which a learned potential only chooses the next point. Each energy is then a single point with a search for lower electronic states, magnetic ones included. The values in HSE06-D3(BJ), optB88-vdW, rev-vdW-DF2 and ωB97M-V are such single points on r²SCAN+rVV10's structures, and not those methods' own minima or saddles. ωB97M-V was run only where r²SCAN+rVV10 gives the slab a gap of over 1.2 eV in all the states concerned.", "search_for_poses": "The bound state is the lowest unreacted one that the searches for reactions met, so only places near the reacting sites were tried.", "search_for_reactions": "The sorts of reaction were chosen by rule, from the molecule's groups and the face's sites. Each was searched with the potential PET-MAD (PET-MAD-S 1.6, learned from r²SCAN without spin), with D3(BJ) added, from many docked starts at a few sites of each kind, by climbing from half-made bonds and by driving them. DFT followed the likeliest paths of the likeliest sorts, going by their tops and by how firmly their products are held. A product is its own path's, where one was joined, and a lower one may lie at another site. A saddle has a negative curvature in DFT, and was followed down on both sides. No barrier was searched for between the gas, the bound state and a path's own start. A lower path, or another reaction altogether, may exist.", "warnings": "The optimiser's points go through the program's interface for dynamics, which can warn of a trajectory's energy whenever the search jumps to an unrelated structure. A real change of electronic state at a given structure shows against its single point, and is then listed as a doubt.", "states": "All of these are r²SCAN+rVV10's, unless a key names another method. An atom's number is its place in the cell, and a bonded neighbour is any atom within about 1.3 times the sum of the covalent radii, which at a saddle can be a mere contact. Energies count from the surface before the step, with any arriving gas far away. An imaginary wavenumber is from DFT's curvature along a direction that the optimiser's model gave, so its size is a lower limit. A slab's gap and edges are those of the whole thin slab at its k-points, surface states and underside included, so they aren't the material's own. Where a molecule has no bound empty level, its LUMO is a state of its box. The dipole is the whole cell's, and is positive where its positive end is on top. Lists of vibrations hold the other atoms still, and so can give a smaller imaginary one. Positions are those of the molecule and the atoms that hold it, with the vacuum along +z."}, "known_errors": ["This method's transition states missed our check against measurements: r²SCAN+rVV10 put 18 of 19, mostly of small molecules on silicon and metals, lower against the gas than experiments do, and was off by 0.38 eV on average (76% of their mean size, or 3.7 decades in a rate at 250 °C), and rev-vdW-DF2 by 0.30 eV (59%). A second check judged r²SCAN+rVV10's mean errors by pass marks that we fixed beforehand. Its measurements are mostly of small molecules, and its desorptions mostly of weakly bound ones, near 200 K. The 55 free-energy barriers to desorption from metals were 22% off, mostly too high, which passes, but is no better than guessing one value for all (rev-vdW-DF2 was 30% off, mostly too low, and misses). Without Au and Ag r²SCAN+rVV10's error is 32%, which would miss. The 31 on bare oxides and graphite were 18% off, which passes (rev-vdW-DF2 was 29% off, and misses). The 20 prefactors of desorption were 1.5 decades off, mostly too high, which only just passes, but is no better than guessing one value for all. The 16 free-energy barriers to a first reaction on metals were 26% off, mostly too low, which misses (rev-vdW-DF2 was 26% off, mostly too low, and misses). The 14 free-energy barriers to a layer's decomposition on metals were 51% off, mostly too high, which misses, and is no better than guessing one value for all (rev-vdW-DF2 was 50% off, and misses). The worst was four times too high, in a perfect layer that left its fragments no free site, and 3 more layers gave no value. The 10 chances that a precursor reacts at a collision were 4.2 decades off, too high in 8, which misses, and is no better than guessing one value for all (rev-vdW-DF2 was 4.0 decades off, too high in 8, and misses). About half of those references are our estimates from the dose that saturates a face, whereas the calculation is for its best site. The 12 chances that H₂ or CH₄ reacts at a collision with a metal were 1.6 decades off, too high in 12, which passes (rev-vdW-DF2 was 1.0 decades off, too high in 10, and passes). The 43 full layers' densities were 27% off, which misses. On metals the outcome was right for 42 of 43 molecules that react on heating, and 18 of 27 that leave whole, which misses. Another 5 of its slowest cases hadn't ended. No rate was checked for a precursor of Mo, Ru or Hf, on a native oxide, or for any precursor on a layer.", "Outside the rates, energies are electronic ones, extrapolated to no smearing, with no zero-point, thermal or entropy terms and no spin–orbit coupling. They hold for this slab and coverage, and the slab's size wasn't varied for this case.", "The layer is one small, perfect patch, and its neighbours' rearranging adds noise to every energy. A molecule beside a gap, a step or an earlier loss may go much sooner. One that has made further bonds to the face or to its neighbours, which this layer leaves out, may go much later.", "These are calculated steps on ideal slabs, and no forecast of whether or where a film grows, even where the methods agree. A rule that we built on such steps called 22 of 50 published cases of selective deposition rightly (44%), where always saying “no selectivity” gets 25."], "doubts": ["This is one patch of 1.5 nm² of one glass, whose sites differ from each other and from other patches'. All of its W is W(VI), where a real native oxide has lower oxides and the metal beneath it, which can take or give electrons.", "The C₆H₁₂O that leaves is the enol. The ketone wasn't searched, and may leave sooner.", "Some of these results are doubtful; see the notes after them."], "binding": {"value": {"quantity": "adsorption energy, which is negative where it binds. With its sign turned it's the barrier to desorption, if none lies in the way of adsorption", "eV": {"r²SCAN+rVV10": -0.46, "HSE06-D3(BJ)": -0.32, "optB88-vdW": -0.46, "rev-vdW-DF2": -0.39}, "agreement": "The slab's 4 methods with dispersion agree on the sign, and span 0.14 eV, or 30% of r²SCAN+rVV10's value."}, "held_by": "1 hydrogen bond between its H and the face's O", "shortest_distances_Å": {"its H to the face's O": 1.85}, "states": {"the surface alone": {"bonded_neighbours_Å": {"O55": "W17 1.70", "C106": "H102 1.09, C105 1.34, C107 1.49"}, "bader_charges_e": {"O55": -0.86, "C106": 0.01}, "gap_eV": {"r²SCAN+rVV10": 1.25, "HSE06-D3(BJ)": 1.88}, "band_edges_from_the_vacuum_eV": {"r²SCAN+rVV10": {"highest_filled": -5.41, "lowest_empty": -4.16}, "HSE06-D3(BJ)": {"highest_filled": -5.88, "lowest_empty": -3.99}}, "dipole_e_Å": 1.34}, "the free molecule": {"bonded_neighbours_Å": {"O170": "H171 0.96, H172 0.96", "H171": "O170 0.96", "H172": "O170 0.96"}, "bader_charges_e": {"O170": -1.13, "H171": 0.57, "H172": 0.57}, "homo_lumo_gap_eV": {"r²SCAN+rVV10": 7.22, "HSE06-D3(BJ)": 7.97}}, "the bound molecule": {"bonded_neighbours_Å": {"O55": "W17 1.71", "C106": "H102 1.09, C105 1.34, C107 1.49", "O170": "H171 0.97, H172 0.97", "H171": "O170 0.97", "H172": "O170 0.97"}, "bader_charges_e": {"O55": -0.91, "C106": -0.02, "O170": -1.2, "H171": 0.57, "H172": 0.6, "sum over the atoms from the gas": -0.02}, "gap_eV": {"r²SCAN+rVV10": 1.22, "HSE06-D3(BJ)": 1.82}, "dipole_e_Å": 1.23}}, "vibrations": {"method": "r²SCAN+rVV10, harmonic, with imaginary wavenumbers written as negative", "moving_atoms": "H2O2", "zero_point_energy_less_the_reactants_eV": 0.08, "wavenumbers_per_cm": [3727, 3649, 1637, 941, 491, 381, 357, 283, 255, 168, 132, 83]}, "positions_Å": "W17 11.84 0.48 15.64; O55 11.53 0.90 17.27; H102 7.83 2.53 18.36; C105 6.40 1.33 17.46; C106 7.01 1.84 18.55; C107 6.60 1.61 19.97; O170 9.28 -0.38 18.34; H171 8.50 0.15 18.13; H172 10.03 0.16 18.06"}, "notes_on_the_binding": ["HSE06-D3(BJ)'s values are less sure, since the program warned of the surface alone and the bound molecule (dispersion reference change)."], "reactions": [{"sort": "the group's replacement by the co-reactant", "equation": "C₆H₁₁O* + H₂O → C₆H₁₂O + OH*", "reacting_bonds": {"where_the_path's_search_began": "at a W atom bonded to six O, for the first molecule that was tried", "bonds_to_form": ["H171–O56", "O170–W73"], "bonds_to_break": ["O170–H171"], "bonds_free_to_break_or_stay": ["O56–W73"]}, "outcome": "One saddle was found on the path.", "values": [{"quantity": "barrier, from the bound molecule to the highest saddle", "eV": {"r²SCAN+rVV10": 1.57, "HSE06-D3(BJ)": 1.6, "optB88-vdW": 1.56, "rev-vdW-DF2": 1.52}, "agreement": "The slab's 4 methods with dispersion span 0.08 eV, or 5% of r²SCAN+rVV10's value."}, {"quantity": "energy of the highest saddle, from the reactants apart", "eV": {"r²SCAN+rVV10": 1.12, "HSE06-D3(BJ)": 1.28, "optB88-vdW": 1.1, "rev-vdW-DF2": 1.12}, "agreement": "The slab's 4 methods with dispersion agree on the sign, and span 0.18 eV, or 16% of r²SCAN+rVV10's value."}, {"quantity": "reaction energy with all the products on the surface, from the reactants apart", "eV": {"r²SCAN+rVV10": 0.04, "HSE06-D3(BJ)": 0.19, "optB88-vdW": 0.04, "rev-vdW-DF2": 0.08}, "agreement": "The slab's 4 methods with dispersion agree on the sign, and span 0.15 eV, about a value near zero."}, {"quantity": "reaction energy with the by-product in the gas, from the reactants apart", "eV": {"r²SCAN+rVV10": 0.48, "HSE06-D3(BJ)": 0.62, "optB88-vdW": 0.69, "rev-vdW-DF2": 0.4}, "agreement": "The slab's 4 methods with dispersion agree on the sign, and span 0.29 eV, or 60% of r²SCAN+rVV10's value."}, {"quantity": "desorption energy of the by-product, which includes the surface's relaxation afterwards, with no barrier searched for", "eV": {"r²SCAN+rVV10": 0.44, "HSE06-D3(BJ)": 0.43, "optB88-vdW": 0.65, "rev-vdW-DF2": 0.32}, "agreement": "The slab's 4 methods with dispersion agree on the sign, and span 0.33 eV, or 75% of r²SCAN+rVV10's value."}], "notes": ["HSE06-D3(BJ)'s values are less sure, since the program warned of the surface before the step, the path's start, the saddle, the path's end and the surface after the step (dispersion reference change)."], "states": [{"state": "the path's start", "is": "a minimum", "energy_eV": -0.46, "lengths_Å": {"H171–O56": 4.41, "O170–W73": 5.54, "O170–H171": 0.97, "O56–W73": 1.88}, "bonded_neighbours_Å": {"O56": "C122 1.37, W73 1.88", "W73": "O38 1.78, O8 1.83, O56 1.88, O90 1.94, O7 1.99, O79 2.05", "O170": "H171 0.97, H172 0.97", "H171": "O170 0.97"}, "bader_charges_e": {"O56": -1.12, "W73": 3.16, "O170": -1.2, "H171": 0.57, "sum over the atoms from the gas": -0.02}, "gap_eV": {"r²SCAN+rVV10": 1.22, "HSE06-D3(BJ)": 1.82}, "dipole_e_Å": 1.23}, {"state": "the saddle", "is": "a saddle", "energy_eV": 1.12, "lengths_Å": {"H171–O56": 1.37, "O170–W73": 2.12, "O170–H171": 1.05, "O56–W73": 2.37}, "angles_deg": {"O170–H171–O56": 136, "W73–O56–H171": 73, "H171–O170–W73": 90, "O56–W73–O170": 60}, "imaginary_wavenumber_per_cm": 94, "bonded_neighbours_Å": {"O56": "C122 1.33, W73 2.37", "W73": "O38 1.79, O8 1.80, O7 1.93, O90 1.99, O170 2.12, O79 2.17, O56 2.37", "O170": "H172 0.99, H171 1.05, W73 2.12", "H171": "O170 1.05"}, "bader_charges_e": {"O56": -1.22, "W73": 3.14, "O170": -1.23, "H171": 0.65}, "gap_eV": {"r²SCAN+rVV10": 1.21, "HSE06-D3(BJ)": 1.82}, "dipole_e_Å": 1.42}, {"state": "the path's end", "is": "a minimum", "energy_eV": 0.04, "lengths_Å": {"H171–O56": 0.98, "O170–W73": 1.9, "O170–H171": 1.76, "O56–W73": 3.46}, "bonded_neighbours_Å": {"O56": "H171 0.98, C122 1.35", "W73": "O38 1.78, O8 1.79, O170 1.90, O90 1.94, O7 1.99, O79 2.08", "O170": "H172 0.98, W73 1.90", "H171": "O56 0.98"}, "bader_charges_e": {"O56": -1.2, "W73": 3.18, "O170": -1.18, "H171": 0.63}, "gap_eV": {"r²SCAN+rVV10": 0.97, "HSE06-D3(BJ)": 1.66}, "dipole_e_Å": 1.4}, {"state": "the surface after the step", "is": "a minimum", "lengths_Å": {"O170–W73": 1.86}, "bonded_neighbours_Å": {"W73": "O38 1.78, O8 1.79, O170 1.86, O7 1.98, O90 1.98, O79 2.12", "O170": "H172 0.98, W73 1.86"}, "bader_charges_e": {"W73": 3.18, "O170": -1.12}, "gap_eV": {"r²SCAN+rVV10": 1.37, "HSE06-D3(BJ)": 2.0}, "band_edges_from_the_vacuum_eV": {"r²SCAN+rVV10": {"highest_filled": -5.54, "lowest_empty": -4.17}, "HSE06-D3(BJ)": {"highest_filled": -6.01, "lowest_empty": -4.01}}, "dipole_e_Å": 1.33}, {"state": "the leaving gas", "is": "a molecule of C₆H₁₂O", "lengths_Å": {"H171–O56": 0.96}, "bonded_neighbours_Å": {"O56": "H171 0.96, C122 1.37", "H171": "O56 0.96"}, "bader_charges_e": {"O56": -1.15, "H171": 0.57}, "homo_lumo_gap_eV": {"r²SCAN+rVV10": 5.03, "HSE06-D3(BJ)": 5.32}}], "vibrations_at_its_top": {"method": "r²SCAN+rVV10, harmonic, with imaginary wavenumbers written as negative", "moving_atoms": "C6H13O3W", "zero_point_energy_less_the_reactants_eV": 0.04, "wavenumbers_per_cm": [3155, 3117, 3106, 3101, 3095, 3083, 3081, 3067, 3035, 3028, 3017, 3011, 2338, 1620, 1508, 1495, 1488, 1486, 1480, 1473, 1455, 1398, 1379, 1357, 1337, 1313, 1304, 1281, 1234, 1146, 1092, 1072, 1070, 1036, 1015, 988, 931, 918, 889, 862, 810, 800, 760, 725, 665, 594, 490, 474, 423, 383, 328, 322, 298, 278, 253, 244, 237, 229, 210, 193, 164, 158, 134, 115, 98, 95, 76, 65, -98]}, "positions_Å": {"the saddle": "O7 12.06 4.02 15.01; O8 9.57 5.42 14.51; O38 8.68 2.83 14.41; O56 10.26 5.01 16.84; W73 10.16 3.75 14.83; O79 11.00 1.76 14.67; O90 10.66 3.80 12.90; H119 10.25 7.50 16.68; C120 11.69 4.50 19.45; C121 12.26 5.08 18.16; C122 11.21 5.78 17.34; C123 11.13 7.13 17.18; C124 12.03 8.15 17.82; C125 11.54 8.54 19.22; H126 10.89 3.78 19.24; H127 11.26 5.29 20.08; H128 12.46 3.98 20.02; H129 12.69 4.27 17.56; H130 13.07 5.78 18.39; H131 13.06 7.78 17.87; H132 12.06 9.04 17.19; H133 10.53 8.95 19.17; H134 12.20 9.29 19.68; H135 11.52 7.67 19.88; O170 9.83 2.81 16.70; H171 10.05 3.70 17.20; H172 10.41 2.06 17.01", "the surface after the step": "O7 12.12 4.05 14.68; O8 9.62 5.40 14.63; O38 8.66 2.79 14.42; W73 10.17 3.70 14.70; O79 10.97 1.74 14.62; O90 10.59 3.73 12.76; O170 10.30 3.51 16.54; H172 10.70 2.75 17.01"}}, {"sort": "the group's removal with the co-reactant", "equation": "C₆H₁₁* + H₂O → C₆H₁₂O + H*", "outcome": "All the structures that it had calculated, on any proposed path, were then linked to their near neighbours. The top that is given is the highest structure on the lowest such chain from the whole molecule to a product of this sort, perhaps at another site. That product is the one given on the surface. The products apart are the first search's, at the same site. Any doubts or notes on a saddle or a path are the first search's.", "doubts": ["Its top is the highest structure on the lowest way through all that DFT's search calculated, and may be no true saddle."], "values": [{"quantity": "barrier, from the bound molecule to the approximate top", "eV": {"r²SCAN+rVV10": 2.3, "HSE06-D3(BJ)": 2.5, "optB88-vdW": 2.19, "rev-vdW-DF2": 2.23}, "agreement": "The slab's 4 methods with dispersion span 0.31 eV, or 13% of r²SCAN+rVV10's value."}, {"quantity": "energy of the approximate top, from the reactants apart", "eV": {"r²SCAN+rVV10": 1.85, "HSE06-D3(BJ)": 2.18, "optB88-vdW": 1.73, "rev-vdW-DF2": 1.84, "ωB97M-V": 2.0}, "agreement": "The slab's 5 methods with dispersion agree on the sign, and span 0.45 eV, or 24% of r²SCAN+rVV10's value."}, {"quantity": "reaction energy with all the products on the surface, from the reactants apart", "eV": {"r²SCAN+rVV10": -0.04, "HSE06-D3(BJ)": 0.04, "optB88-vdW": 0.0, "rev-vdW-DF2": 0.0, "ωB97M-V": 0.04}, "agreement": "The slab's 5 methods with dispersion disagree on the sign, and span 0.08 eV, about a value near zero."}, {"quantity": "reaction energy with the by-product in the gas, from the reactants apart", "eV": {"r²SCAN+rVV10": 0.35, "HSE06-D3(BJ)": 0.3, "optB88-vdW": 0.57, "rev-vdW-DF2": 0.3, "ωB97M-V": 0.48}, "agreement": "The slab's 5 methods with dispersion agree on the sign, and span 0.27 eV, or 77% of r²SCAN+rVV10's value."}, {"quantity": "desorption energy of the by-product, which includes the surface's relaxation afterwards, with no barrier searched for", "eV": {"r²SCAN+rVV10": 0.39, "HSE06-D3(BJ)": 0.26, "optB88-vdW": 0.58, "rev-vdW-DF2": 0.29, "ωB97M-V": 0.44}, "agreement": "The slab's 5 methods with dispersion agree on the sign, and span 0.32 eV, or 82% of r²SCAN+rVV10's value."}], "notes": ["HSE06-D3(BJ)'s values are less sure, since the program warned of the surface before the step, the surface after the step, the approximate top and the products together on the surface (dispersion reference change)."], "states": [{"state": "the approximate top", "lengths_Å": {"C122–O170": 2.21, "H171–O56": 1.83, "O170–H171": 0.98, "C122–O56": 2.18}, "bonded_neighbours_Å": {"O56": "W73 1.75", "C122": "C123 1.29, C121 1.44", "O170": "H171 0.98, H172 0.98", "H171": "O170 0.98"}, "bader_charges_e": {"O56": -0.95, "C122": -0.18, "O170": -1.12, "H171": 0.61}, "gap_eV": {"r²SCAN+rVV10": 1.45, "HSE06-D3(BJ)": 2.1}, "dipole_e_Å": 1.66}, {"state": "the surface after the step", "is": "a minimum", "lengths_Å": {"H171–O56": 0.98}, "bonded_neighbours_Å": {"O56": "H171 0.98, W73 1.87", "H171": "O56 0.98"}, "bader_charges_e": {"O56": -1.13, "H171": 0.65}, "gap_eV": {"r²SCAN+rVV10": 1.29, "HSE06-D3(BJ)": 1.93}, "band_edges_from_the_vacuum_eV": {"r²SCAN+rVV10": {"highest_filled": -5.55, "lowest_empty": -4.26}, "HSE06-D3(BJ)": {"highest_filled": -6.02, "lowest_empty": -4.1}}, "dipole_e_Å": 1.26}, {"state": "the products together on the surface", "bonded_neighbours_Å": {"O56": "H171 1.00, W73 1.81", "C122": "C123 1.33, C121 1.49, O170 1.40", "O170": "H172 0.98, C122 1.40", "H171": "O56 1.00"}, "bader_charges_e": {"O56": -1.14, "C122": 0.4, "O170": -1.19, "H171": 0.67}, "gap_eV": {"r²SCAN+rVV10": 1.28, "HSE06-D3(BJ)": 1.91}, "dipole_e_Å": 1.45}]}], "rates": {"about": "Rates are by transition-state theory, from each named method's energies on r²SCAN+rVV10's structures, with a value for each temperature. The spread is the range of the methods' logarithms. rev-vdW-DF2 and optB88-vdW are close kin, so their agreement shows little. Gases are ideal, with their translation, rigid rotation, symmetry number and spin. Calculated vibrations are r²SCAN+rVV10's harmonic ones, of the whole molecule and of the surface's light atoms that it engages. A small imaginary one counts as real, and any under 50 cm⁻¹ is raised to that. Estimated vibrations come from a rule of ours, which turns a gas's rigid motions into soft vibrations and is fitted to calculated ones, so their prefactors are only typical ones. On 919 calculated states, most of them outside that fit, it misses the free energy's thermal part by 12% on average (about 13-fold in a rate at 280 °C), and by far more with bulky ligands, so it's shifted to match a like calculated state where there is one. Every site is taken to cover 0.2 nm², to match the calculated one, to ignore its neighbours and to trap each molecule that strikes it while it's empty. Desorption follows from that by detailed balance. “At once” marks a constant over kT/h, about 10¹³ s⁻¹, where this theory fails and no spread is given. A reaction's rate is how fast an unreacted site is converted for good, if that were its only reaction. A layer's group that leaves as a molecule counts as lost only once it's in the gas. The rate includes the wait for a molecule, so it can't exceed the collisions, and methods that all reach that limit may still differ on the barrier. Tunnelling, other conformers and a weakly bound molecule's free gliding are left out, so the spread isn't the whole error. These are single steps on an ideal face, and not rates of growth.", "celsius": [150, 250, 350, 450], "gas_pressure_Pa": 10, "log10_collisions_with_a_site_per_second": [4.8, 4.7, 4.7, 4.7], "the_whole_molecule": {"vibrations": "calculated", "entropy_of_adsorption_J_per_mol_K_at_250_C_and_1_bar": -133, "desorption": {"log10_prefactor_per_second_at_250_C": 15.5, "arrhenius_activation_energy_eV_at_250_C": {"r²SCAN+rVV10": 0.35, "rev-vdW-DF2": 0.29, "optB88-vdW": 0.35}, "log10_rate_constant_per_second": {"r²SCAN+rVV10": [11.3, 12.1, 12.6, 13.0], "rev-vdW-DF2": [12.0, 12.7, "at once", "at once"], "optB88-vdW": [11.2, 12.1, 12.6, 13.0], "HSE06-D3(BJ)": [12.9, "at once", "at once", "at once"], "spread": [1.7, null, null, null]}}, "log10_share_of_sites_taken_if_it_did_not_react": {"r²SCAN+rVV10": [-6.5, -7.4, -7.9, -8.3], "rev-vdW-DF2": [-7.2, -8.0, -8.4, -8.7], "optB88-vdW": [-6.5, -7.3, -7.9, -8.3], "HSE06-D3(BJ)": [-8.1, -8.7, -9.0, -9.3], "spread": [1.6, 1.4, 1.1, 1.0]}}, "reactions": [{"equation": "C₆H₁₁O* + H₂O → C₆H₁₂O + OH*", "vibrations": "calculated", "over_its_transition_state_from_the_bound_molecule": {"log10_prefactor_per_second_at_250_C": 11.1, "arrhenius_activation_energy_eV_at_250_C": {"r²SCAN+rVV10": 1.49, "rev-vdW-DF2": 1.43, "optB88-vdW": 1.47, "HSE06-D3(BJ)": 1.51}, "log10_rate_constant_per_second": {"r²SCAN+rVV10": [-6.6, -3.2, -0.9, 0.7], "rev-vdW-DF2": [-6.0, -2.7, -0.5, 1.1], "optB88-vdW": [-6.4, -3.1, -0.8, 0.8], "HSE06-D3(BJ)": [-6.9, -3.5, -1.1, 0.6], "spread": [0.9, 0.8, 0.6, 0.5]}}, "log10_reverse_rate_constant_per_second": {"r²SCAN+rVV10": [-0.1, 2.2, 3.7, 4.9], "rev-vdW-DF2": [0.3, 2.5, 4.0, 5.1], "optB88-vdW": [0.1, 2.4, 3.9, 5.0], "HSE06-D3(BJ)": [-0.2, 2.1, 3.7, 4.8], "spread": [0.5, 0.4, 0.3, 0.3]}, "desorption_of_its_by_product": {"log10_rate_constant_per_second": {"r²SCAN+rVV10": ["at once", "at once", "at once", "at once"], "rev-vdW-DF2": ["at once", "at once", "at once", "at once"], "optB88-vdW": [12.4, "at once", "at once", "at once"], "HSE06-D3(BJ)": ["at once", "at once", "at once", "at once"]}}, "log10_chance_that_a_colliding_molecule_reacts_before_it_leaves": {"r²SCAN+rVV10": [-17.9, -15.3, -13.5, -12.2], "rev-vdW-DF2": [-18.0, -15.4, -13.6, -12.3], "optB88-vdW": [-17.7, -15.1, -13.4, -12.1], "HSE06-D3(BJ)": [-19.9, -16.9, -14.9, -13.4], "spread": [2.2, 1.8, 1.5, 1.3]}, "log10_rate_per_site_per_second_if_it_were_the_only_reaction": {"r²SCAN+rVV10": [-13.1, -10.6, -8.8, -7.6], "rev-vdW-DF2": [-13.2, -10.6, -8.9, -7.6], "optB88-vdW": [-12.9, -10.4, -8.7, -7.5], "HSE06-D3(BJ)": [-15.1, -12.2, -10.2, -8.7], "spread": [2.2, 1.8, 1.5, 1.2]}}, {"equation": "C₆H₁₁* + H₂O → C₆H₁₂O + H*", "note": "An approximate top stands in for its transition state, so its rate is rough.", "vibrations": "calculated and estimated", "over_its_transition_state_from_the_bound_molecule": {"log10_prefactor_per_second_at_250_C": 13.4, "log10_rate_constant_per_second": {"r²SCAN+rVV10": [-13.5, -8.3, -4.9, -2.3], "rev-vdW-DF2": [-12.7, -7.7, -4.3, -1.8], "optB88-vdW": [-12.1, -7.2, -3.9, -1.5], "HSE06-D3(BJ)": [-15.8, -10.2, -6.4, -3.7], "spread": [3.7, 3.0, 2.5, 2.2]}}, "log10_rate_per_site_per_second_if_it_were_the_only_reaction": {"r²SCAN+rVV10": [-20.0, -15.7, -12.8, -10.6], "rev-vdW-DF2": [-19.9, -15.6, -12.7, -10.6], "optB88-vdW": [-18.6, -14.6, -11.8, -9.8], "HSE06-D3(BJ)": [-24.0, -18.9, -15.5, -13.0], "spread": [5.4, 4.3, 3.7, 3.2]}}]}, "notes_on_the_results": {"doubts": ["The layer is crowded, in that its weakest molecule gains 0.4 eV less than a lone one in r²SCAN+rVV10. Any one molecule's loss can relieve that, so a fast loss may only thin the layer.", "D3's coefficients for W switch near these structures, by a step of about 0.13 eV for each such atom, so HSE06-D3(BJ)'s values are less sure."]}, "run_times": ["r²SCAN+rVV10 relaxation, with the learned potential PET-MAD choosing the steps, 12 runs (153 to 172 atoms): 167 to 4,216 s each on 16 vCPUs (AMD EPYC, Intel Xeon).", "r²SCAN+rVV10 single point, with a search for lower electronic states, 17 runs (153 to 172 atoms): 193 to 1,328 s each on 16 vCPUs (AMD EPYC, Intel Xeon).", "r²SCAN+rVV10 relaxation of a molecule in the DFT code, with the learned potential PET-MAD choosing the steps, 3 runs (3 to 19 atoms): 14 to 90 s each on 8 vCPUs (AMD EPYC, Intel Xeon).", "r²SCAN+rVV10 single point of a molecule in the DFT code, with a search for lower electronic states, 3 runs (3 to 19 atoms): 15 to 194 s each on 8 vCPUs (AMD EPYC, Intel Xeon).", "search for the step's paths with the learned potential PET-MAD and D3(BJ), 2 runs (172 atoms): 5,341 to 5,787 s each on 32 vCPUs (AMD EPYC, Intel Xeon).", "r²SCAN+rVV10 search for saddles and their ends in the DFT code, with the learned potential PET-MAD choosing the steps, 2 runs (172 atoms): 6,535 to 32,438 s each on 16 vCPUs (Intel Xeon).", "anneals by molecular dynamics, and relaxations with a learned potential, and not DFT, 2 runs (153 atoms): 18 to 60 s each on one shared H100.", "rev-vdW-DF2 single point of a molecule in the DFT code, with a search for lower electronic states, 3 runs (3 to 19 atoms): 9 to 87 s each on 8 vCPUs (AMD EPYC, Intel Xeon).", "optB88-vdW single point of a molecule in the DFT code, with a search for lower electronic states, 3 runs (3 to 19 atoms): 16 to 80 s each on 8 vCPUs (AMD EPYC, Intel Xeon).", "HSE06-D3(BJ) single point of a molecule in the DFT code, with a search for lower electronic states, 2 runs (3 to 19 atoms): 10 to 58 s each on 8 vCPUs (AMD EPYC).", "rev-vdW-DF2 single point, with a search for lower electronic states, 5 runs (153 to 172 atoms): 141 to 328 s each on 16 vCPUs (Intel Xeon).", "optB88-vdW single point, with a search for lower electronic states, 5 runs (153 to 172 atoms): 55 to 308 s each on 16 vCPUs (AMD EPYC, Intel Xeon).", "HSE06-D3(BJ) single point, with a search for lower electronic states, 5 runs (153 to 172 atoms): 505 to 2,074 s each on 16 vCPUs (AMD EPYC, Intel Xeon).", "rev-vdW-DF2 single points on 4 structures in the DFT code, with a search for lower electronic states (172 atoms): 284 s on 16 vCPUs (AMD EPYC).", "optB88-vdW single points on 4 structures in the DFT code, with a search for lower electronic states (172 atoms): 338 s on 16 vCPUs (Intel Xeon).", "HSE06-D3(BJ) single points on 4 structures in the DFT code, with a search for lower electronic states (172 atoms): 5,142 s on 16 vCPUs (Intel Xeon).", "search for the lowest product with the learned potential PET-MAD and D3(BJ) (172 atoms): 607 s on 32 vCPUs (Intel Xeon).", "r²SCAN+rVV10 search near a path's top in the DFT code, with the learned potential PET-MAD choosing the steps, 2 runs (172 atoms): 478 to 1,125 s each on 16 vCPUs (AMD EPYC, Intel Xeon).", "ωB97M-V single point of a molecule in the DFT code, with a search for lower electronic states (3 atoms): 44 s on 8 vCPUs (AMD EPYC).", "HSE06-D3(BJ) single point of a molecule in the DFT code, with a search for lower electronic states (19 atoms): 30 s on 16 vCPUs (AMD EPYC).", "ωB97M-V single point of a molecule in the DFT code, with a search for lower electronic states (19 atoms): 58 s on 16 vCPUs (AMD EPYC).", "ωB97M-V single point, with a search for lower electronic states, 4 runs (153 to 172 atoms): 5,113 to 7,734 s each on 16 vCPUs (Intel Xeon).", "r²SCAN+rVV10 force constants by finite differences in the DFT code, 20 runs (153 to 172 atoms): 121 to 4,291 s each on 16 vCPUs (AMD EPYC, Intel Xeon).", "r²SCAN+rVV10 force constants by finite differences in the DFT code, 2 runs (3 to 19 atoms): 57 to 555 s each on 8 vCPUs (AMD EPYC)."]}